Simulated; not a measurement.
{"formula": "Zr2FeCo", "space_group": "P4/mmm", "property": "optical response and colour of a metal", "method": {"name": "r²SCAN", "program": "dft", "known_error": "In our tests on 21 metals, its reflectance near 633 nm missed the measured one by 4 percentage points in the median, but by 19 to 28 in copper, TiN and AuAl₂, and in an earlier test by 38 in VN."}, "notes": ["The spectrum is that of independent particles, without local fields or spin–orbit coupling. The free electrons' damping isn't calculated, but taken as 0.1 eV. The transitions between bands are smeared by 0.1 eV, and their lifetimes, which would smooth peaks and dips, are left out.", "A reflectance is a flat surface's at normal incidence, and the colour is that of its mirror reflection in daylight. They and ε are means over polarisations. The film is free-standing and has that mean ε, and the sunlight is AM1.5G. The sphere is far smaller than the wavelength, and a value for a range is a mean over photon energy. The dip is the lowest clear local minimum from 390 to 750 nm, and its place is only rough.", "These are the figures of the magnetic order that is given, and can change much with that order. The plasma energy and colour can be far off if the moments are false.", "The lowest plasmon is taken as the first energy at which ε₁ rises through zero with an ε₂ under 2, or under 5 if that zero is sharp. The strongest peak of energy loss can lie far higher. Over 8 eV ε₁ often grazes zero, so the plasmon can be many eV wide, and another zero could have counted. Its energy hasn't been tested against measurement.", "The remaining notes are on the crystal's structure and ground state.", "r²SCAN puts the magnetic metals Cr, Fe and Co too low in energy beside many of their compounds, so one that has been made can seem unstable, most of all where that element is among its competing phases.", "r²SCAN can give a metal moments that are too large, or that the real one lacks, and can choose the wrong order."], "structure": {"cell": {"a": 3.201, "c": 6.404}, "sites": [["Zr", "2g", 0, 0, 0.2469], ["Fe", "1c", 0.5, 0.5, 0], ["Co", "1d", 0.5, 0.5, 0.5]], "relaxed_in": "r²SCAN", "starting_structure": "a guess, made by putting other elements into a known structure and scaling its cell"}, "values": {"unscreened_plasma_energy_of_free_electrons_eV": 4.93, "least_unscreened_plasma_energy_over_polarisations_eV": 4.74, "polarisation_of_plasmon_and_onset": "none, as they are those of the mean ε", "lowest_plasmon_eV": 16.53, "interband_onset_eV": null, "reflectance_percent": {"450 nm": 48, "550 nm": 51, "633 nm": 53, "650 nm": 52}, "permittivity_at_633_nm": {"ε1": 6.2, "ε2": 23}, "dip_in_reflectance": {"wavelength_nm": 430, "reflectance_percent": 47}, "interband_ε2": {"0.5 eV": 35, "0.75 eV": 17, "1 eV": 14, "1.25 eV": 15, "1.5 eV": 19, "2 eV": 23, "3 eV": 17, "5 eV": 12}, "colour_CIELAB": {"L*": 77, "a*": 1, "b*": 2, "C*": 3}, "sunlight_absorbed_by_an_opaque_piece_percent": 46, "daylight_through_a_10_nm_film_percent": 22, "width_of_hyperbolic_range_eV": 0.0, "absorption_of_a_small_sphere_in_water_um2_per_um3": {"400 to 700 nm": 12, "700 to 1350 nm": 6.1}, "mean_interband_ε2_from_800_to_2500_nm": 18}, "ground_state": {"method": "r²SCAN", "program": "dft", "energy_above_hull_meV_per_atom": 53, "magnetic_order": "ferromagnetic"}, "notes_on_the_results": {"notes": ["The free electrons' plasma energy is 4.93 eV (5.0 across c and 4.7 along c). The mean ε₁ first rises through zero at 1.11 eV, but with an ε₂ of 16 that is too damped to count as a plasmon. The lowest zero that is sharp, or has little loss, is the plasmon at 16.53 eV.", "Up to 8 eV, the mean ε₂ of the transitions between bands has a local peak of 23 at 1.9 eV. It is already over 1 at 0.3 eV, the lowest energy that is looked at, so no onset is given. A clear window, in which it stays under 1 just above the plasmon, is looked for only where the plasmon lies under 5 eV.", "Between 0.5 and 5 eV, a small sphere of it in water absorbs with its most prominent peak at 1.10 eV, where its cross-section for each volume is 7.0 μm² per μm³ and ε is −1.1 + 16i for the polarisation that absorbs most. By 5 eV that cross-section has risen further, to 44. The sphere's plasmon needs ε₁ near −3.5 and a small ε₂.", "From 1.07 eV to 1.12 eV, ε₁ is negative for one polarisation and positive for another. But to count as hyperbolic it has to be larger in size than ε₂ in both, and no such range is 0.05 eV wide. Within that stretch it comes nearest at 1.10 eV, where ε is −1.1 + 16i across c and 1.4 + 16i along c."]}, "run_times": {"this_property": ["r²SCAN single point with independent-particle optics (4 atoms, 3,456 k-points, 73 bands, k·p interpolation between the k-points, spin-polarised): 2.8 min on 4 vCPUs (Intel Xeon)."]}}